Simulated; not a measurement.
{"formula": "PbSnSe2", "space_group": "P4/mmm", "property": "relaxed structure and formation energy", "method": {"name": "r²SCAN+rVV10", "program": "dft"}, "notes": ["A learned potential took the relaxation's first steps, and DFT finished it. No distortion of lower symmetry was looked for, except any that an order of spins or orbitals brings, so the crystal may be unstable against one.", "The values with spin–orbit coupling rest on a further run, with no atom moved. All the others leave it out. In our tests on four compounds of Pb, formation energies lay 0.12 eV per atom below measured enthalpies on average without the coupling, and 0.03 below with it.", "The hull is built from a list of measured and predicted phases of these elements, in the same method. Most of those were relaxed by a learned potential and then loosely by DFT, which in a few left the potential's cell as it was.", "Without spin–orbit coupling, which lowers free atoms of Tl, Pb, Bi and Po, the cohesive energy is too high.", "A label such as Se1 counts that element's sites, in the structure's order.", "The formation energy is relative to fcc Pb, grey Sn and trigonal Se."], "caution": "Some of these results are doubtful; see the notes after them.", "values": {"formation_energy_eV_per_atom": -0.546, "energy_above_hull_meV_per_atom": 28, "cohesive_energy_eV_per_atom": 3.54, "band_gap_eV": 0.0, "states_at_fermi_level_per_eV_per_atom": 0.01, "unenhanced_sommerfeld_coefficient_mJ_per_K2_per_mol_of_atoms": 0.02, "density_g_per_cm3": 7.19, "volume_Å3_per_atom": 27.94, "magnetic_order": "none", "formation_energy_with_spin_orbit_eV_per_atom": -0.49, "band_gap_with_spin_orbit_eV": 0.0, "states_at_fermi_level_with_spin_orbit_per_eV_per_atom": 0.014, "dimensions_of_bonding": 3, "is_polar": false, "nearest_neighbours_Å": {"Pb–Se": 3.03, "Sn–Se": 3.03}, "neighbours": {"Pb": "6 Se at 3.03 Å [PbSe₆ octahedron]", "Sn": "6 Se at 3.03 Å [SnSe₆ octahedron]", "Se1": "4 Sn at 3.03 Å and 2 Pb at 3.03 Å", "Se2": "4 Pb at 3.03 Å and 2 Sn at 3.03 Å"}, "lowest_mixture_of_other_formulas": [{"formula": "PbSe", "space_group": "Fm-3m", "share_of_atoms": 0.5, "formation_energy_eV_per_atom": -0.669, "structure_is_from": "the Materials Project"}, {"formula": "SnSe", "space_group": "Pnma", "share_of_atoms": 0.5, "formation_energy_eV_per_atom": -0.478, "structure_is_from": "the Materials Project"}], "energy_above_that_mixture_meV_per_atom": 28}, "structure": {"cell": {"a": 4.291, "c": 6.069}, "sites": [["Pb", "1a", 0, 0, 0], ["Sn", "1d", 0.5, 0.5, 0.5], ["Se", "1b", 0, 0, 0.5], ["Se", "1c", 0.5, 0.5, 0]], "relaxed_in": "r²SCAN+rVV10", "before_relaxation": {"source": "a calculated one from the Open Quantum Materials Database", "space_group": "P4/mmm", "cell": {"a": 4.329, "c": 6.122}, "sites": [["Pb", "1a", 0, 0, 0], ["Sn", "1d", 0.5, 0.5, 0.5], ["Se", "1b", 0, 0, 0.5], ["Se", "1c", 0.5, 0.5, 0]]}}, "notes_on_the_results": {"notes": ["The states at the Fermi level are averaged over about 0.1 eV. The mesh of k-points doesn't resolve so few, so they and the Sommerfeld coefficient are only rough.", "Through its 6 Se, Pb shares edges with 4 Pb and 8 Sn, and corners with 6 Pb (Pb–Se–Pb 180°). Through its 6 Se, Sn shares edges with 8 Pb and 4 Sn, and corners with 6 Sn (Sn–Se–Sn 180°).", "Another structure of this formula, one from the Materials Project in space group R-3m, lies 2 meV per atom below the crystal, which counts as a tie, and has nearly the same volume.", "No moments survive from a start with parallel spins.", "It has no gap, as the valence and conduction bands overlap, by at least 0.06 eV.", "With spin–orbit coupling it has no gap, as the valence and conduction bands overlap by at least 0.04 eV. Without it there is none, as they overlap by at least 0.06 eV. The two overlaps come from different k-points, so a change in them needn't all be the coupling's.", "Its bands, in r²SCAN+rVV10, touch or overlap only slightly, and that functional can close a real gap."], "on_the_method": {"known_error": "On compounds with a large volume per atom in our tests, it missed measured formation enthalpies by 0.06 eV per atom and volumes by 1.7% on average. Its competing phases and elements may have used any of our builds. Put on one zero, their energies agreed within 0.13 meV per atom in nine of ten, but about one magnetic run in fifty ended in another state."}}, "run_times": {"relaxation_and_ground_state": ["The learned potential PET-MAD, first guess at the structure, which DFT may not use (4 atoms): 18 s on 4 vCPUs (AMD EPYC).", "r²SCAN+rVV10 single point, 2 runs (4 atoms): 6 s (72 k-points, spin-polarised) and 8 s (360 k-points) on 4 vCPUs (Intel Xeon).", "r²SCAN+rVV10 relaxation, 2 runs (4 atoms): 8 s (72 k-points, 5 steps) and 10 s (360 k-points, 4 steps) on 4 vCPUs (Intel Xeon).", "r²SCAN+rVV10 single point with band energies, 4 runs (4 atoms, 245 k-points): from 6 s (bands at 12 k-points) to 9 s (bands at 124 k-points) on 4 vCPUs (Intel Xeon), summing to 28 s.", "r²SCAN+rVV10 single point with band energies (4 atoms, 245 k-points, bands at 606 k-points): 8 s on 16 vCPUs (Intel Xeon).", "r²SCAN+rVV10 single point with density of states (4 atoms, 1,372 k-points): 24 s on 4 vCPUs (Intel Xeon).", "r²SCAN+rVV10+SOC single point with density of states (4 atoms, 1,372 k-points): 75 s on 16 vCPUs (Intel Xeon).", "r²SCAN+rVV10+SOC single point with band energies, 2 runs (4 atoms, 1,372 k-points): 22 s (with a search for the band edges over many further k-points) and 26 s (bands at 11 k-points) on 16 vCPUs (Intel Xeon).", "Together these used 42 vCPU-minutes."]}}